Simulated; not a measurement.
{"formula": "SrY2O4", "space_group": "Cmcm", "property": "point defect", "of": {"defect": "Zr on Y's site"}, "method": {"name": "DD-RSH-CAM supercell at one k-point, with the atoms held where r²SCAN left them after a search in PBEsol, and corrected for its size", "program": "VASP 6.6.1, with our DFT code for the band gap and the permittivities, and pydefect 0.10.1 for the correction", "known_error": "Seventeen donors' levels were 0.19 eV from measured ones on average, but the six deeper than 0.1 eV were 0.4 off and the worst 1.7."}, "notes": ["Charges from +1 to −1 were calculated, in a supercell of 70 atoms whose images lie 10.1 Å apart. There, at one mean-value k-point, away from Γ, VASP relaxed ten defect structures with PBEsol, and then, with r²SCAN, the best at each charge that the defect held. A relaxation stops, often at its first step in the second functional, once it is predicted to gain under 4 meV more in the first or 8 meV in the second, and that gain is counted. One that runs out of steps may have up to 50 meV left. The size correction (after Kumagai and Oba) uses a static permittivity of 16.2 to 19.2 by axis.", "VASP then ran DD-RSH-CAM on three of the defect's structures and on the perfect cell, with the atoms held. Those are the states that were stable in r²SCAN or might become so, with any other spin that lay lowest in PBEsol but that neither of the two could hold, and the hybrid hasn't tested any other charge. The valence-band top is the perfect cell's highest level, moved by r²SCAN's step from its k-point to the true top, and the gap of 6.2 eV is DD-RSH-CAM's by our DFT code. DD-RSH-CAM's share of exact exchange falls from 100% at short range to 26% at long range, which is the inverse of the crystal's electronic permittivity, and is half way between at 0.3 Å.", "Only the nearest neighbours are listed, so longer bonds may be left out.", "In our tests on nine oxides of Zn, Cd or main-group metals, DD-RSH-CAM's gap was always wider than the measured one, by 0.7 eV on average. So this gap may be too wide, and levels may lie nearer one edge or both than is given.", "The remaining notes are on the crystal's structure and ground state.", "The gap in r²SCAN is typically 20 to 30% too narrow, by our tests."], "caution": "Some of these results are doubtful; see the notes after them.", "values": {"host_band_gap_eV": 6.17, "stable_charges": [1, 0], "further_charges_may_be_stable": true, "transition_levels": [{"charges": "+1/0", "above_valence_band_eV": 5.61, "below_conduction_band_eV": 0.55}]}, "structure": {"cell": {"a": 3.363, "b": 11.15, "c": 11.096}, "sites": [["Sr", "4c", 0, 0.1128, 0.25], ["Y", "8f", 0, 0.3669, 0.0727], ["O", "4a", 0, 0, 0], ["O", "4c", 0, 0.4545, 0.25], ["O", "8f", 0, 0.2645, 0.6087]], "relaxed_in": "r²SCAN", "starting_structure": "a calculated one from the Alexandria database"}, "ground_state": {"method": "r²SCAN", "program": "our DFT code", "energy_above_hull_meV_per_atom": 32, "magnetic_order": "none"}, "notes_on_the_results": {"notes": ["As the Fermi level rises through the gap, the defect's charge goes from +1 to 0. (+1/0) lies 5.61 eV above the valence-band top and 0.55 eV below the conduction-band bottom. No negative state was found to be stable in the gap (but no starting structure put a second electron into the first one's distortion).", "Counting from the valence-band top, the study from r²SCAN's energies, in HSE06's gap of 4.7 eV, has (+1/0) at 4.08 eV. That puts (+1/0) 0.62 eV below HSE06's conduction-band bottom. That study's energy at a charge of 0 isn't plain r²SCAN's, whose self-interaction tends to spread a carrier. The trapped electron's energy is taken from its orbital, as calculated in the same structure without that carrier.", "At a charge of +1, it has 6 O at 2.05 to 2.26 Å, where Y had 6 O at 2.20 to 2.38 Å. At a charge of 0, with one unpaired electron and 61% of the atoms' spin on one Zr, it has 6 O at 2.06 to 2.34 Å, where Y had 6 O at 2.20 to 2.38 Å.", "With self-interaction taken out, the study in r²SCAN traps an electron 0.62 eV from the conduction-band bottom, at a charge of 0. Methods can differ by half an eV or more on such a carrier, even on one structure.", "Where Zr has a partly filled d or f shell, its levels are less sure, since its structures and spins come from semilocal functionals, and a hybrid too can misplace such a shell. At a charge of −1 the extra electrons spread widely from each of the search's usual starting structures that settled in PBEsol, whose conduction band lies too low. So four distorted starting structures were relaxed again at a k-point where that band lies 0.72 eV higher. None gave a settled structure with those electrons localised in the gap. A DX centre isn't ruled out.", "The remaining notes are on the crystal's structure and ground state.", "The crystal lies 32 meV per atom above another structure of this formula, a measured one (COD 2002282) in space group Pnma."]}, "run_times": {"this_property": ["Our DFT code, r²SCAN DFPT permittivity and Born charges with their ground state (14 atoms, 48 k-points, further k-points of its own for the field's response): 13 s on 16 vCPUs (AMD EPYC).", "Our DFT code, RPA@r²SCAN dielectric matrix at one q-point with its ground state (14 atoms, 3 k-points, 868 empty bands, 150 eV screening cutoff): 13 s on 16 vCPUs (AMD EPYC).", "Our DFT code, DD-RSH-CAM single point (14 atoms, 24 k-points): 28 s on 16 vCPUs (AMD EPYC).", "Our DFT code, DD-RSH-CAM's screened stand-in single point with band energies (14 atoms, 24 k-points, bands at 1 k-point): 40 s on 16 vCPUs (AMD EPYC).", "Our DFT code, r²SCAN single point (14 atoms, 48 k-points): 9 s on 4 vCPUs (AMD EPYC).", "Our DFT code, HSE06 single point with band energies (14 atoms, 24 k-points, bands at 1 k-point): 30 s on 16 vCPUs (AMD EPYC).", "Our DFT code, r²SCAN single point with band energies (14 atoms, 96 k-points, bands at 4 k-points): 13 s on 4 vCPUs (AMD EPYC).", "Our DFT code, r²SCAN DFPT Γ-point phonons, permittivity and Born charges with their ground state (14 atoms, 48 k-points, further k-points of its own for the field's response): 28 s on 16 vCPUs (AMD EPYC).", "pydefect, finite-size charge corrections, 17 runs: 2 to 3 s each on 4 vCPUs, summing to 42 s.", "Its runs, timed or not, include those on the perfect crystal, and the semilocal search for the defect's structures."]}}